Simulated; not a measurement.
{"formula": "LiMgPdSb", "space_group": "F-43m", "property": "Bader charges", "method": {"name": "r²SCAN, with Bader's analysis of the density", "program": "our DFT code", "known_error": "In our tests on over 100 crystals, our DFT code's and VASP's mean charges of an element differed by 0.01 e in the median, and by about 0.3 e at most, in perchlorates, where our DFT code's match a calculation with all the electrons."}, "notes": ["A Bader charge is not an oxidation state: in a salt it's usually smaller, and in an alloy it also counts how the atoms share the space.", "Our own script averages the atoms' charges, and gives any maximum of the density on a bond between two like atoms of a non-metal or metalloid to those atoms.", "Electrons between the atoms, as in an electride, count as an atom's unless the density has a maximum there.", "The values leave out spin–orbit coupling."], "values": {"mean_charges_e": {"Li": 0.86, "Mg": 1.58, "Pd": -1.37, "Sb": -1.07}, "mean_basin_volumes_Å3": {"Li": 3.5, "Mg": 6.5, "Pd": 26.4, "Sb": 32.3}}, "structure": {"cell": {"a": 6.503}, "sites": [["Li", "4a", 0, 0, 0], ["Mg", "4c", 0.25, 0.25, 0.25], ["Pd", "4b", 0.5, 0.5, 0.5], ["Sb", "4d", 0.75, 0.75, 0.75]], "relaxed_in": "r²SCAN", "starting_structure": "a calculated one from the Materials Project"}, "ground_state": {"method": "r²SCAN", "program": "our DFT code", "energy_above_hull_meV_per_atom": 91, "magnetic_order": "none"}, "run_times": {"this_property": ["Our DFT code, r²SCAN single point with Bader charges (4 atoms, 15×15×15 k-mesh): 14 s on 4 vCPUs (AMD EPYC)."]}}